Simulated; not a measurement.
{"formula": "PO2", "space_group": "P2_1/m", "property": "refractive index and optical absorption", "method": {"name": "r²SCAN+rVV10 by independent particles, moved to HSE06's gap, without excitons, local fields, phonons or spin–orbit coupling", "program": "dft", "known_error": "In our tests on 54 crystals with direct gaps over 1.2 eV, it missed the refractive index measured below the gap by 3% on average, while Abbe numbers were about a quarter too high, and absorption near the edge was often only half the measured."}, "notes": ["Local fields would lower the index and the absorption most for light polarised perpendicular to its layers. In our tests on four layered semiconductors, that index less the one within the layers was 0.2 to 0.6 too high, so a large birefringence may be half the real one, and a small one many times too small or of the wrong sign.", "The onsets share the error of HSE06's gap. In our tests on 19 crystals other than halides to which it gave over 6 eV, HSE06 missed the measured gap, mostly an edge of absorption, by 0.65 eV on average, and was usually too narrow.", "Coordinates of k are in the reciprocal axes of the conventional cell.", "The remaining notes are on the crystal's structure and ground state.", "The gap in r²SCAN+rVV10 is typically 20 to 30% too narrow, by our tests."], "caution": "The crystal's structure or ground state is in some doubt; see the notes after the results.", "structure": {"cell": {"a": 4.483, "b": 6.414, "c": 5.027, "beta": 90.81}, "sites": [["P", "2e", 0.2179, 0.25, 0.3878], ["P", "2e", 0.7259, 0.25, 0.7736], ["O", "2e", 0.3794, 0.25, 0.6707], ["O", "2e", 0.8803, 0.25, 0.4737], ["O", "4f", 0.2857, 0.0567, 0.232]], "relaxed_in": "r²SCAN+rVV10", "starting_structure": "a calculated one from the Alexandria database"}, "values": {"refractive_index_at_long_wavelengths": 1.78, "electronic_permittivity": 3.15, "refractive_index_at_589_nm": 1.8, "refractive_index_at_589_nm_by_polarisation": {"at 31° from c": 1.7, "at 30° from a": 1.78, "along b": 1.92}, "birefringence_at_long_wavelengths": 0.205, "birefringence_at_589_nm": 0.223, "abbe_number": 45, "onset_of_direct_absorption_at_1_per_μm_eV": 6.24, "onset_above_band_gap_eV": 0.07, "onset_of_direct_absorption_at_10_per_μm_eV": 6.45, "direct_absorption_at_589_nm_per_μm": 0, "efficiency_of_an_ideal_solar_cell_0.5_μm_thick_by_direct_absorption_percent": 0.0}, "ground_state": {"method": "r²SCAN+rVV10", "program": "dft", "energy_above_hull_meV_per_atom": 101, "magnetic_order": "none"}, "notes_on_the_results": {"notes": ["Every transition is moved up by 1.03 eV, which makes the least direct gap 6.23 eV, as in HSE06. The band gap in HSE06 is 6.17 eV, and without phonons nothing is absorbed between the two.", "The transition across r²SCAN+rVV10's least direct gap, at a point near k = (0, 0.38, 0.5), is allowed: its Kane energy 2|p|²/m is 1.34 eV, as a mean over polarisations.", "Some polarisation reaches 1 per μm at 6.23 eV, and at 6.49 eV all of them do, a spread of 0.26 eV. The first polarisation lies at 35° from c and the last at 44° from c, 79° apart.", "Up to 13 eV, the mean ε₂, smoothed by 0.1 eV, has peaks of 4.3 at 6.8 eV, 3.0 at 9.3 eV and 3.3 at 11.9 eV.", "The remaining notes are on the crystal's structure and ground state.", "Another structure of this formula, one built by analogy in space group Pnma, lies 93 meV per atom below the crystal."]}, "run_times": {"this_property": ["HSE06 single point with band energies (12 atoms, 45 k-points, bands at 10 k-points): 11 s on 16 vCPUs (Intel Xeon).", "r²SCAN+rVV10 single point with independent-particle optics (12 atoms, 120 k-points, 60-point k-mesh for the optics, 68 bands, k·p interpolation between the k-points): 28 s on 4 vCPUs (AMD EPYC).", "r²SCAN+rVV10 single point with independent-particle optics (12 atoms, 120 k-points, 1 k-point for the optics, 22 empty bands): 14 s on 4 vCPUs (AMD EPYC).", "Together these used 5.7 vCPU-minutes."]}}